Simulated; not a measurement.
{"formula": "Rb3BiSc2Se6", "space_group": "C2/m", "property": "electric field gradients and quadrupole couplings", "method": {"name": "r²SCAN+rVV10", "program": "dft", "known_error": "In our tests on 74 crystals, 83 quadrupole couplings of various elements lay typically 10% from the measured ones, and within 25% four times in five, though small ones can be far off."}, "notes": ["The gradients are for atoms at rest. Vzz is the tensor's principal value of largest size. A coupling is the size of eQVzz/h, for the isotope's tabulated quadrupole moment Q (Stone, IAEA, INDC(NDS)-0833, 2021, and for Bi arXiv:2503.19488). A site's number counts its element's sites in the structure's order. The gradients are calculated with harder PAW data than usual, which can change the gradients at elements other than Bi by about a tenth.", "Spin–orbit coupling is left out, which can move the gradients at and beside Bi. In our tests it moved some heavy elements' by next to nothing, and Bi's in Bi₂Se₃ by over half.", "The remaining notes are on the crystal's structure and ground state.", "Without spin–orbit coupling, the gap in r²SCAN+rVV10 of a compound of Pb, Bi or Po can be far wider than the real one, as it is in PbTe and Bi₂Te₃.", "With spin–orbit coupling a gap in r²SCAN+rVV10 is usually too narrow, so it needn't be nearer the real one than the gap without."], "structure": {"cell": {"a": 7.117, "b": 12.319, "c": 8.191, "beta": 106.84}, "sites": [["Rb", "2a", 0, 0, 0], ["Rb", "4g", 0, 0.3394, 0], ["Bi", "2d", 0, 0.5, 0.5], ["Sc", "4h", 0, 0.1673, 0.5], ["Se", "4i", 0.211, 0, 0.6906], ["Se", "8j", 0.2407, 0.3238, 0.6931]], "relaxed_in": "r²SCAN+rVV10", "starting_structure": "a calculated one from the Alexandria database"}, "values": {"sites": {"Rb1": {"Vzz_1e21_V_per_m2": -6.31, "asymmetry": 0.13, "isotope": "87Rb", "quadrupole_coupling_size_MHz": 20.4, "highest_NQR_line_MHz": 10.2}, "Rb2": {"Vzz_1e21_V_per_m2": -6.16, "asymmetry": 0.05, "isotope": "87Rb", "quadrupole_coupling_size_MHz": 19.9, "highest_NQR_line_MHz": 9.95}, "Bi": {"Vzz_1e21_V_per_m2": -7.92, "asymmetry": 0.09, "Vzz_axis": "at 57° to its shortest bond (to Se)", "isotope": "209Bi", "quadrupole_coupling_size_MHz": 80.8, "highest_NQR_line_MHz": 13.5}, "Sc": {"Vzz_1e21_V_per_m2": 0.46, "asymmetry": 0.16, "isotope": "45Sc", "quadrupole_coupling_size_MHz": 2.44, "highest_NQR_line_MHz": 0.521}, "Se1": {"Vzz_1e21_V_per_m2": 10.7, "asymmetry": 0.19}, "Se2": {"Vzz_1e21_V_per_m2": 10.7, "asymmetry": 0.14}}}, "ground_state": {"method": "r²SCAN+rVV10", "program": "dft", "energy_above_hull_meV_per_atom": 5, "magnetic_order": "none"}, "notes_on_the_results": {"notes": ["By Löwdin's projections, Bi's p orbital along the axis of Vzz holds 0.79 electrons, and the two across it 0.73 each on average. These counts move charge from anions to cations, so they compare only between sites with like neighbours, and to about 0.03 electron. In our tests an imbalance of under 0.2 electron followed the gradient poorly."]}, "run_times": {"this_property": ["r²SCAN+rVV10 single point with electric field gradients (12 atoms, 108 k-points, 800 eV cutoff): 70 s on 16 vCPUs (Intel Xeon).", "r²SCAN+rVV10 single point (12 atoms, 108 k-points): 26 s on 16 vCPUs (Intel Xeon).", "Together these used 26 vCPU-minutes."]}}